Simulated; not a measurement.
{"formula": "CsMnF4·2H2O", "space_group": "C2/c", "property": "orbital make-up of the electronic states", "method": {"name": "r²SCAN+U (U = 1.7 eV on Mn), with Löwdin's projections of the states", "program": "our DFT code", "known_error": "In our tests on eleven compounds of Cr to Ni, VASP's U, which acts on other orbitals than our DFT code's, gave the d states 1 to 9 points more of the valence edge, in one made the lowest empty state another band's, and moved the d states' centre up by up to 0.4 eV and the anion's p down by up to 0.6 in the five where those were compared, while another choice of orbitals often changes a share by 10 to 60% of itself."}, "notes": ["Our DFT code projects the states on free atoms' orbitals, made orthogonal by Löwdin's method, and our own script averages over energy, so counts and shares are approximate.", "A shell's centre is the mean energy of the middle 80% of its filled states, over all its element's atoms, and its marks are the means around their 10% and 90% points. Its count includes its share of the bonds, so a formally empty shell has one too.", "What a shell has below the lowest energy that is counted, as in the 2s bands of N, O and F, is left out, so its count can be short.", "Energies are from the valence-band top, and states are counted down to −12 eV, or −17 for Cs 5p. A shell may have gaps between its marks, so its centre is a mean and needn't be a level. Weight in a distant band can pull a mark far out, and the centre too.", "The U lowers the filled states of the shell that it acts on and raises the empty ones, so these figures depend on its size.", "The shares of the highest filled and the lowest empty state are means over any states that are degenerate with them. Those within 0.3 eV can differ, since a flatter band nearby can outweigh that state.", "The rest of the states lies in shells that aren't named, such as most elements' outer s, or in no orbital, as between the atoms. Most metals' empty p shells aren't projected on, so their neighbours' counts and shares take in part of that weight.", "The empty d shell of Cs isn't projected on, so the other atoms' shares take in part of that weight.", "These states are calculated without spin–orbit coupling, which would split Cs 5p.", "The remaining notes are on the crystal's structure and ground state.", "A measured crystal that otherwise matches it is reported with a distortion to a lower symmetry, which the calculated one lacks.", "In our tests on five chlorides and bromides, the gap in r²SCAN with a U was up to 1.5 eV too narrow. We have tested no fluoride, whose gap may be several eV too narrow.", "r²SCAN+U can choose the wrong magnetic order, or give one to a crystal that really has none."], "caution": "The crystal's structure or ground state is in some doubt; see the notes after the results.", "structure": {"cell": {"a": 11.971, "b": 6.576, "c": 9.31, "beta": 122.56}, "sites": [["Cs", "4e", 0, 0.2205, 0.25], ["Mn", "4c", 0.25, 0.25, 0], ["O", "8f", 0.1269, 0.3563, 0.7311], ["H", "8f", 0.0465, 0.2831, 0.6474], ["H", "8f", 0.1698, 0.405, 0.6728], ["F", "8f", 0.0968, 0.1675, 0.9885], ["F", "8f", 0.2326, 0.4899, 0.5644]], "relaxed_in": "r²SCAN+U (U = 1.7 eV on Mn)", "starting_structure": "a measured one from the Crystallography Open Database"}, "values": {"filled_shells": {"Cs 5p": {"electrons_per_atom": 6.0, "centre_eV": -6.05, "lower_mark_eV": -6.3, "upper_mark_eV": -4.7}, "Mn 3d": {"electrons_per_atom": 4.8, "centre_eV": -3.42, "lower_mark_eV": -5.5, "upper_mark_eV": -0.8}, "O 2p": {"electrons_per_atom": 5.1, "centre_eV": -4.09, "lower_mark_eV": -7.8, "upper_mark_eV": -1.7}, "H 1s": {"electrons_per_atom": 0.3, "centre_eV": -7.36, "lower_mark_eV": -7.9, "upper_mark_eV": -4.8}, "F 2p": {"electrons_per_atom": 5.7, "centre_eV": -3.4, "lower_mark_eV": -5.3, "upper_mark_eV": -2.1}}, "shares_within_0.3_eV_of_the_valence_band_top_percent": {"Mn 3d": 50, "O 2p": 29, "F 2p": 16, "H 1s": 1, "the rest": 5}, "shares_within_0.3_eV_of_the_conduction_band_bottom_percent": {"Mn 3d": 63, "F 2p": 32, "O 2p": 1, "the rest": 4}, "shares_of_the_highest_filled_state_percent": {"Mn 3d": 49, "O 2p": 29, "F 2p": 17, "the rest": 5}, "shares_of_the_lowest_empty_state_percent": {"Mn 3d": 64, "F 2p": 31, "O 2p": 1, "the rest": 4}, "other_spins_edge_below_the_valence_band_top_eV": 1.65, "other_spins_edge_above_the_conduction_band_bottom_eV": 1.97, "top_and_bottom_have_opposite_spins": false}, "ground_state": {"method": "r²SCAN+U", "program": "our DFT code", "energy_above_hull_meV_per_atom": 0, "magnetic_order": "ferromagnetic", "kind_of_order_is_decided_in_this_method": false}, "notes_on_the_results": {"notes": ["The highest energy at which Cs 5p holds most of the states is −5.97 eV, with no empty range between that and the next filled states.", "The remaining notes are on the crystal's structure and ground state.", "The crystal's relaxation began in space group C2 with 24 atoms in the primitive cell, and ended within 0.03 Å of the higher symmetry of space group C2/c.", "The magnetic order is undecided, since the lowest states are too close to rank with confidence.", "The gap depends on the order: in r²SCAN+U and on the same k-points, another state, with opposed spins and no net moment, has a gap that is 0.08 eV wider.", "The electrons with a U may settle in several states, and this is the lowest that a search found in this cell."]}, "run_times": {"this_property": ["Our DFT code, r²SCAN+U single point with density of states (24 atoms, 5×5×5 k-mesh, 10×10×10 k-mesh for the density of states, spin-polarised): 2.0 min on 16 vCPUs (AMD EPYC)."]}}